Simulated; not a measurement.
{"series": "The ions of IrH2X, in the gas", "what_changes": "the ligand X", "about": "These values are gathered from the members' own records, and the series may have further members that aren't given here. A pair of members is compared in the methods that have both. The methods disagree on it if two put it in opposite orders, each by more than any stated margin, and it's otherwise too close to tell if one is within that margin. Signs are counted likewise. A percentage is null where the mean size is within the margin. Agreement between methods doesn't show that they're right.", "quantities": [{"quantity": "the vertical ionisation energy, in eV", "methods_and_checks": ["Single points in PySCF, in a triple-zeta basis with diffuse functions (quadruple zeta for CCSD(T)), on ωB97X-D3(BJ) structures, with a shared spin–orbit shift and, unless the value is vertical, zero-point energy. A member may never have been made. The check that follows covers only the members that are marked as within it. On 24 measured vertical ionisation energies of transition metals' compounds (d⁰ and d¹⁰ halides and oxides, metallocenes and two carbonyls), ωB97M-V is off by a mean of 0.22 eV (2.3%), which passes the limit of 5% that was set beforehand, as do its trends."], "members": [{"member": "IrH3 (X = H)", "note": "The spin–orbit shift, which is only rough for a transition metal's ions, is 0.41 eV for this value.", "ωB97M-V": 8.89, "PBE0-D3(BJ)": 8.93, "r²SCAN-D4": 8.95, "B2GP-PLYP-D3(BJ)": 9.0, "CCSD(T)": 9.03}, {"member": "IrH2F (X = F)", "ωB97M-V": 9.6, "PBE0-D3(BJ)": 9.54, "r²SCAN-D4": 9.45, "B2GP-PLYP-D3(BJ)": 9.63, "CCSD(T)": 9.63}, {"member": "IrH2Cl (X = Cl)", "ωB97M-V": 9.2, "PBE0-D3(BJ)": 9.11, "r²SCAN-D4": 9.0, "B2GP-PLYP-D3(BJ)": 9.17, "CCSD(T)": 9.2}], "agreement": {"margin": 0.05, "all methods": {"on_each_member's_sign": {"agree": 3, "disagree": 0}, "on_each_pair's_order": {"agree": 2, "disagree": 0, "too_close_to_tell": 1}}, "PBE0-D3(BJ) against ωB97M-V": {"on_each_member's_sign": {"agree": 3, "disagree": 0}, "on_each_pair's_order": {"agree": 3, "disagree": 0}, "mean_difference": -0.0367, "mean_absolute_difference_as_percent_of_the_mean_size": 0.7, "mean_absolute_difference_in_changes_between_members_as_percent_of_their_mean_size": 18.3}, "r²SCAN-D4 against ωB97M-V": {"on_each_member's_sign": {"agree": 3, "disagree": 0}, "on_each_pair's_order": {"agree": 2, "disagree": 0, "too_close_to_tell": 1}, "mean_difference": -0.0967, "mean_absolute_difference_as_percent_of_the_mean_size": 1.5, "mean_absolute_difference_in_changes_between_members_as_percent_of_their_mean_size": 36.6}, "B2GP-PLYP-D3(BJ) against ωB97M-V": {"on_each_member's_sign": {"agree": 3, "disagree": 0}, "on_each_pair's_order": {"agree": 3, "disagree": 0}, "mean_difference": 0.0367, "mean_absolute_difference_as_percent_of_the_mean_size": 0.6, "mean_absolute_difference_in_changes_between_members_as_percent_of_their_mean_size": 19.7}, "CCSD(T) against ωB97M-V": {"on_each_member's_sign": {"agree": 3, "disagree": 0}, "on_each_pair's_order": {"agree": 3, "disagree": 0}, "mean_difference": 0.0567, "mean_absolute_difference_as_percent_of_the_mean_size": 0.6, "mean_absolute_difference_in_changes_between_members_as_percent_of_their_mean_size": 19.7}}}, {"quantity": "the adiabatic ionisation energy, in eV", "methods_and_checks": ["Single points in PySCF, in a triple-zeta basis with diffuse functions (quadruple zeta for CCSD(T)), on ωB97X-D3(BJ) structures, with a shared spin–orbit shift and, unless the value is vertical, zero-point energy. A member may never have been made. Each ion has the lowest form that any start reached. Other isomers weren't searched for, and may lie lower. The check that follows covers only the members that are marked as within it. On 23 measured adiabatic ionisation energies of transition metals' compounds (small oxides, carbonyls, Cp compounds and three monofluorides), ωB97M-V is off by a mean of 0.22 eV (2.9%), which passes the limit of 5% that was set beforehand, as do its trends."], "members": [{"member": "IrH3 (X = H)", "ωB97M-V": 8.84, "PBE0-D3(BJ)": 8.86, "r²SCAN-D4": 8.9, "B2GP-PLYP-D3(BJ)": 8.92, "CCSD(T)": 8.94}, {"member": "IrH2F (X = F)", "ωB97M-V": 9.48, "PBE0-D3(BJ)": 9.42, "r²SCAN-D4": 9.37, "B2GP-PLYP-D3(BJ)": 9.5, "CCSD(T)": 9.53}, {"member": "IrH2Cl (X = Cl)", "ωB97M-V": 9.11, "PBE0-D3(BJ)": 9.01, "r²SCAN-D4": 8.96, "B2GP-PLYP-D3(BJ)": 9.06, "CCSD(T)": 9.11}], "agreement": {"margin": 0.05, "all methods": {"on_each_member's_sign": {"agree": 3, "disagree": 0}, "on_each_pair's_order": {"agree": 3, "disagree": 0}}, "PBE0-D3(BJ) against ωB97M-V": {"on_each_member's_sign": {"agree": 3, "disagree": 0}, "on_each_pair's_order": {"agree": 3, "disagree": 0}, "mean_difference": -0.0467, "mean_absolute_difference_as_percent_of_the_mean_size": 0.7, "mean_absolute_difference_in_changes_between_members_as_percent_of_their_mean_size": 18.7}, "r²SCAN-D4 against ωB97M-V": {"on_each_member's_sign": {"agree": 3, "disagree": 0}, "on_each_pair's_order": {"agree": 3, "disagree": 0}, "mean_difference": -0.0667, "mean_absolute_difference_as_percent_of_the_mean_size": 1.2, "mean_absolute_difference_in_changes_between_members_as_percent_of_their_mean_size": 32.8}, "B2GP-PLYP-D3(BJ) against ωB97M-V": {"on_each_member's_sign": {"agree": 3, "disagree": 0}, "on_each_pair's_order": {"agree": 3, "disagree": 0}, "mean_difference": 0.0167, "mean_absolute_difference_as_percent_of_the_mean_size": 0.5, "mean_absolute_difference_in_changes_between_members_as_percent_of_their_mean_size": 20.3}, "CCSD(T) against ωB97M-V": {"on_each_member's_sign": {"agree": 3, "disagree": 0}, "on_each_pair's_order": {"agree": 3, "disagree": 0}, "mean_difference": 0.05, "mean_absolute_difference_as_percent_of_the_mean_size": 0.5, "mean_absolute_difference_in_changes_between_members_as_percent_of_their_mean_size": 15.6}}}, {"quantity": "the adiabatic electron affinity, in eV", "methods_and_checks": ["Single points in PySCF, in a triple-zeta basis with diffuse functions (quadruple zeta for CCSD(T)), on ωB97X-D3(BJ) structures, with a shared spin–orbit shift and, unless the value is vertical, zero-point energy. A member may never have been made. Each ion has the lowest form that any start reached. Other isomers weren't searched for, and may lie lower. The check that follows covers only the members that are marked as within it. On 36 measured adiabatic electron affinities of transition metals' compounds (mostly oxides and carbonyls, with only two halides), ωB97M-V is off by a mean of 0.20 eV (9.8%), which passes the limit of 12% that was set beforehand, as do its trends."], "members": [{"member": "IrH3 (X = H)", "ωB97M-V": 0.96, "PBE0-D3(BJ)": 0.85, "r²SCAN-D4": 0.84, "B2GP-PLYP-D3(BJ)": 0.83, "CCSD(T)": 0.84}, {"member": "IrH2F (X = F)", "ωB97M-V": 2.27, "PBE0-D3(BJ)": 2.26, "r²SCAN-D4": 2.28, "B2GP-PLYP-D3(BJ)": 2.37, "CCSD(T)": 2.37}, {"member": "IrH2Cl (X = Cl)", "ωB97M-V": 2.56, "PBE0-D3(BJ)": 2.46, "r²SCAN-D4": 2.45, "B2GP-PLYP-D3(BJ)": 2.53, "CCSD(T)": 2.54}], "agreement": {"margin": 0.05, "all methods": {"on_each_member's_sign": {"agree": 3, "disagree": 0}, "on_each_pair's_order": {"agree": 3, "disagree": 0}}, "PBE0-D3(BJ) against ωB97M-V": {"on_each_member's_sign": {"agree": 3, "disagree": 0}, "on_each_pair's_order": {"agree": 3, "disagree": 0}, "mean_difference": -0.0733, "mean_absolute_difference_as_percent_of_the_mean_size": 3.8, "mean_absolute_difference_in_changes_between_members_as_percent_of_their_mean_size": 6.2}, "r²SCAN-D4 against ωB97M-V": {"on_each_member's_sign": {"agree": 3, "disagree": 0}, "on_each_pair's_order": {"agree": 3, "disagree": 0}, "mean_difference": -0.0733, "mean_absolute_difference_as_percent_of_the_mean_size": 4.1, "mean_absolute_difference_in_changes_between_members_as_percent_of_their_mean_size": 8.1}, "B2GP-PLYP-D3(BJ) against ωB97M-V": {"on_each_member's_sign": {"agree": 3, "disagree": 0}, "on_each_pair's_order": {"agree": 3, "disagree": 0}, "mean_difference": -0.02, "mean_absolute_difference_as_percent_of_the_mean_size": 4.5, "mean_absolute_difference_in_changes_between_members_as_percent_of_their_mean_size": 14.4}, "CCSD(T) against ωB97M-V": {"on_each_member's_sign": {"agree": 3, "disagree": 0}, "on_each_pair's_order": {"agree": 3, "disagree": 0}, "mean_difference": -0.0133, "mean_absolute_difference_as_percent_of_the_mean_size": 4.1, "mean_absolute_difference_in_changes_between_members_as_percent_of_their_mean_size": 13.8}}}, {"quantity": "the peak of the total cross section for ionisation by electrons, in Å²", "methods_and_checks": ["The binary-encounter-Bethe (BEB) model, on PySCF's Hartree–Fock orbitals with its threshold moved to DFT's ionisation energy, or on G₀W₀'s levels from ωB97X-D3(BJ). Both have core potentials beyond Ne. On 1 measured peak cross section of a transition metal's compound, BEB on Hartree–Fock's levels is off by 0.30 Å² (2.0%), but that is too few to judge."], "members": [{"member": "IrH3 (X = H)", "BEB on Hartree–Fock's levels": 9.14, "BEB on G₀W₀'s levels": 9.22}, {"member": "IrH2F (X = F)", "BEB on Hartree–Fock's levels": 7.58, "BEB on G₀W₀'s levels": 8.82}, {"member": "IrH2Cl (X = Cl)", "BEB on Hartree–Fock's levels": 10.4, "BEB on G₀W₀'s levels": 11.6}], "agreement": {"BEB on G₀W₀'s levels against BEB on Hartree–Fock's levels": {"on_each_member's_sign": {"agree": 3, "disagree": 0}, "on_each_pair's_order": {"agree": 3, "disagree": 0}, "mean_difference": 0.84, "mean_absolute_difference_as_percent_of_the_mean_size": 9.3, "mean_absolute_difference_in_changes_between_members_as_percent_of_their_mean_size": 41.1}}}, {"quantity": "the mean static electronic polarisability, in Å³", "methods_and_checks": ["ωB97M-V without its VV10 term, in PySCF, with all electrons in x2c-TZVPPall and diffuse functions. The polarisability is the electronic part alone, from the dipole in small static fields. The check that follows covers only the members that are marked as within it. On 16 measured polarisabilities (of hydrides, halides, three metallocenes and OsO4), ωB97M-V is off by a mean of 0.31 Å³ (3.6%), which passes the limit of 6% that was set beforehand, as do its trends."], "members": [{"member": "IrH3 (X = H)", "ωB97M-V": 5.72}, {"member": "IrH2F (X = F)", "ωB97M-V": 5.71}, {"member": "IrH2Cl (X = Cl)", "ωB97M-V": 8.02}]}]}